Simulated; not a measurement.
{"formula": "FrTiBr3", "space_group": "C2/m", "property": "relaxed structure and formation energy", "method": {"name": "r²SCAN+U+rVV10 (U = 1.4 eV on Ti)", "program": "dft", "known_error": "On oxides and halides with a U in our tests, it missed measured formation enthalpies by 0.03 eV per atom and volumes by 2% on average."}, "notes": ["A learned potential took the relaxation's first steps, and DFT finished it. No distortion of lower symmetry was looked for, except any that an order of spins or orbitals brings, so the crystal may be unstable against one.", "The values with spin–orbit coupling rest on a further run, with no atom moved and the spins started along c. All the others leave it out.", "The hull is built from a list of measured and predicted phases of these elements, in the same method. Most of those were relaxed by a learned potential and then loosely by DFT, which in a few left the potential's cell as it was.", "The energies of the metals with a U, and of O₂, F₂ and Cl₂, each have a shift that is fitted to measured formation enthalpies.", "A label such as Ti1 counts that element's sites, in the structure's order.", "The crystal's structure is within 0.1 Å of space group P6_3/mmc.", "The formation energy is relative to bcc Fr (a calculated form, as the solid has never been made), Ti's fitted energy and solid Br₂.", "Our list of phases has no other structure of this formula, so none was compared.", "Nearly all the compounds of Fr from which the hull is built are copies of like elements' compounds, so a missing competing phase is likelier than usual.", "Francium has no stable isotope, so this crystal is radioactive.", "Its gap is called direct or indirect in the zone of the magnetic cell, which is twice as large as the crystal's primitive cell and folds its bands.", "In our tests on five chlorides and bromides, the gap in r²SCAN with a U was up to 1.5 eV too narrow.", "r²SCAN+U+rVV10 can choose the wrong magnetic order, or give one to a crystal that really has none.", "With a U, an order of the d orbitals can distort a crystal far more than it really does."], "caution": "Some of these results are doubtful; see the notes after them.", "structure": {"cell": {"a": 13.28, "b": 7.641, "c": 6.511, "beta": 90.17}, "sites": [["Fr", "4i", 0.3331, 0, 0.2493], ["Ti", "2a", 0, 0, 0], ["Ti", "2c", 0, 0, 0.5], ["Br", "4i", 0.1634, 0, 0.7513], ["Br", "8j", 0.081, 0.2459, 0.2531]], "relaxed_in": "r²SCAN+U+rVV10 (U = 1.4 eV on Ti)", "before_relaxation": {"source": "a guess, made by putting other elements into another crystal's structure, with its cell estimated from like compounds, by learned potentials and a fit to DFT's volumes", "space_group": "P6_3/mmc", "cell": {"a": 7.96, "c": 5.853}, "sites": [["Fr", "2c", "1/3", "2/3", 0.25], ["Ti", "2a", 0, 0, 0], ["Br", "6h", 0.8367, 0.6734, 0.25]]}}, "values": {"formation_energy_eV_per_atom": -1.736, "energy_above_hull_meV_per_atom": 0, "band_gap_eV": 1.92, "gap_is_direct": false, "least_direct_gap_eV": 1.96, "density_g_per_cm3": 5.13, "volume_Å3_per_atom": 33.04, "magnetic_order": "antiferromagnetic", "kind_of_order_is_decided_in_this_method": false, "net_moment_μB_per_formula_unit": 0.0, "formation_energy_with_spin_orbit_eV_per_atom": -1.733, "band_gap_with_spin_orbit_eV": 1.91, "dimensions_of_bonding": 3, "is_polar": false, "nearest_neighbours_Å": {"Ti–Br": 2.7, "Fr–Br": 3.82}, "neighbours": {"Fr": "12 Br at 3.82 to 3.98 Å [FrBr₁₂ anticuboctahedron]", "Ti1": "6 Br (2 at 2.71 and 4 at 2.72 Å) and 2 Ti at 3.26 Å [TiBr₆ octahedron]", "Ti2": "6 Br (4 at 2.70 and 2 at 2.71 Å) and 2 Ti at 3.26 Å [TiBr₆ octahedron]", "Br1": "2 Ti at 2.71 Å (74° apart) and 4 Fr (2 at 3.82, 1 at 3.94 and 1 at 3.98 Å)", "Br2": "2 Ti at 2.70 and 2.72 Å (74° apart) and 4 Fr at 3.82 to 3.97 Å"}, "lowest_mixture_of_other_formulas": [{"formula": "TiBr2", "space_group": "P-3m1", "share_of_atoms": 0.6, "formation_energy_eV_per_atom": -1.465, "structure_is_from": "the Materials Project"}, {"formula": "FrBr", "space_group": "Pm-3m", "share_of_atoms": 0.4, "formation_energy_eV_per_atom": -1.992, "structure_is_by_analogy": true}], "energy_above_that_mixture_meV_per_atom": -60}, "notes_on_the_results": {"notes": ["The crystal's relaxation began in space group P6_3/mmc with 10 atoms in the primitive cell, and didn't keep that symmetry.", "Through its 6 Br, each Ti shares faces with 2 Ti. That count leaves out Fr.", "The magnetic order is undecided, since the lowest states are too close to rank with confidence.", "The gap depends on the order: in r²SCAN+U+rVV10 and on the same k-points, another state, with a net moment of 2.0 μB per formula unit, has a gap that is 0.11 eV narrower.", "Occupations of the d shells' natural orbitals, out of 1 for each spin, with U = 1.4 eV on Ti: Ti1, majority 0.99 × 2, 0.14 × 2, 0.12 and minority 0.12 × 2, 0.04, 0.03 × 2; Ti2, majority 0.99, 0.92, 0.16, 0.15, 0.05 and minority 0.14, 0.13, 0.04 × 3.", "The electrons with a U may settle in several states, and this is the lowest that a search found in this cell. The orbitals with a U have less symmetry than the starting structure, and the atoms were free to follow."]}, "run_times": {"relaxation_and_ground_state": ["The learned potential PET-MAD, first guess at the structure, which DFT may not use (10 atoms): 7 s on 4 vCPUs (AMD EPYC).", "r²SCAN+U+rVV10 single point, 17 runs (10 atoms): from 22 s (24 k-points, spin-polarised, light settings) to 4.4 min (36 k-points, spin-polarised) on 4 vCPUs (Intel Xeon), summing to 18 min.", "r²SCAN+U+rVV10 single point, 13 runs (spin-polarised, light settings): from 16 s (20 atoms, 12 k-points) to 90 s (40 atoms, 8 k-points) on 16 vCPUs (Intel Xeon), summing to 7.7 min.", "r²SCAN+U+rVV10 search for the lowest filling of the orbitals, 3 runs (spin-polarised, light settings): from 97 s (20 atoms, 4 k-points) to 7.7 min (10 atoms, 12 k-points) on 4 vCPUs (Intel Xeon), summing to 12 min.", "r²SCAN+U+rVV10 relaxation, 6 runs (spin-polarised): from 64 s (10 atoms, 144 k-points, 2 steps) to 3.6 min (20 atoms, 72 k-points, 2 steps) on 16 vCPUs (Intel Xeon), summing to 11 min.", "r²SCAN+U+rVV10 single point with band energies, 3 runs (20 atoms, spin-polarised): from 57 s (12 k-points, bands at 14 k-points) to 4.2 min (72 k-points, bands at 52 k-points) on 16 vCPUs (Intel Xeon), summing to 8.3 min.", "r²SCAN+U+rVV10+SOC single point with band energies (20 atoms, 12 k-points, bands at 14 k-points): 6.5 min on 16 vCPUs (Intel Xeon).", "Together these used 11 vCPU-hours."]}}